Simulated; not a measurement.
{"formula": "K3Na2CuF9", "space_group": "P2_1/m", "property": "orbital make-up of the electronic states", "method": {"name": "r²SCAN, with Löwdin's projections of the states", "program": "our DFT code", "known_error": "In our tests on 61 crystals, our DFT code and VASP agreed within 0.05 eV on a centre and 1 point on a share nine times in ten, but another choice of orbitals often changes a share by 10 to 60% of itself, and typically moves a centre by 0.1 eV, or by 0.3 for an early metal's d and 0.7 for a metal's p."}, "notes": ["Our DFT code projects the states on free atoms' orbitals, made orthogonal by Löwdin's method, and our own script averages over energy, so counts and shares are approximate.", "A shell's centre is the mean energy of the middle 80% of its filled states, over all its element's atoms, and its marks are the means around their 10% and 90% points. Its count includes its share of the bonds, so a formally empty shell has one too.", "What a shell has below the lowest energy that is counted, as in the 2s bands of N, O and F, is left out, so its count can be short.", "Energies are from the Fermi level, and states are counted down to −12 eV, or −17 for K 3p. A shell may have gaps between its marks, so its centre is a mean and needn't be a level. Weight in a distant band can pull a mark far out, and the centre too.", "Densities of states are of both spins, and are converged to about 5%, except beside narrow peaks and in dips. Those at the Fermi level are averaged over about 0.1 eV, so beside a steep edge they take in its tail.", "The empty d shell of K isn't projected on, though those of Ca, Sr and Ba are. So the other atoms' figures take in part of that weight, and can read up to about a fifth higher than they would beside one of those three.", "The rest of the states lies in shells that aren't named, such as most elements' outer s, or in no orbital, as between the atoms. Most metals' empty p shells aren't projected on, so their neighbours' counts and shares take in part of that weight.", "The remaining notes are on the crystal's structure and ground state.", "Without a U, r²SCAN can turn an insulating oxide or halide with moments into a metal.", "r²SCAN can give a metal moments that are too large, or that the real one lacks, and can choose the wrong order."], "caution": "The crystal's structure or ground state is in some doubt; see the notes after the results.", "structure": {"cell": {"a": 7.467, "b": 5.783, "c": 19.933, "beta": 90.97}, "sites": [["K", "2e", 0.0004, 0.25, 0.3725], ["K", "2e", 0.0001, 0.25, 0.8726], ["K", "2e", 0.3407, 0.25, 0.0413], ["K", "2e", 0.3431, 0.25, 0.5415], ["K", "2e", 0.6706, 0.25, 0.713], ["K", "2e", 0.6724, 0.25, 0.2123], ["Na", "2e", 0.181, 0.25, 0.704], ["Na", "2e", 0.1823, 0.25, 0.2042], ["Na", "2e", 0.8029, 0.25, 0.5402], ["Na", "2e", 0.8036, 0.25, 0.04], ["Cu", "2e", 0.4937, 0.25, 0.8733], ["Cu", "2e", 0.4945, 0.25, 0.3731], ["F", "2a", 0, 0, 0], ["F", "2c", 0, 0, 0.5], ["F", "2e", 0.0356, 0.25, 0.1049], ["F", "2e", 0.038, 0.25, 0.6033], ["F", "2e", 0.366, 0.25, 0.7915], ["F", "2e", 0.3676, 0.25, 0.2913], ["F", "2e", 0.6214, 0.25, 0.9557], ["F", "2e", 0.6217, 0.25, 0.4557], ["F", "4f", 0.001, 0.5006, 0.2501], ["F", "4f", 0.3391, 0.0204, 0.9064], ["F", "4f", 0.3395, 0.0201, 0.4062], ["F", "4f", 0.3505, 0.5214, 0.6594], ["F", "4f", 0.3516, 0.5214, 0.1594]], "relaxed_in": "r²SCAN", "starting_structure": "a calculated one from the Alexandria database"}, "values": {"filled_shells": {"K 3p": {"electrons_per_atom": 6.0, "centre_eV": -10.09, "lower_mark_eV": -10.2, "upper_mark_eV": -10.0}, "Cu 3d": {"electrons_per_atom": 8.7, "centre_eV": -3.23, "lower_mark_eV": -5.3, "upper_mark_eV": -0.7}, "F 2p": {"electrons_per_atom": 5.7, "centre_eV": -1.7, "lower_mark_eV": -3.6, "upper_mark_eV": -0.8}}, "states_at_the_fermi_level_per_eV_per_atom": 0.43, "mean_states_per_eV_per_atom_in_ranges_from_the_fermi_level": {"−1.5 to 0 eV": 1.28, "−0.3 to 0 eV": 0.52, "0 to 0.3 eV": 0.22, "0 to 1.5 eV": 0.044}, "shares_at_the_fermi_level_percent": {"F 2p": 94, "Cu 3d": 5, "the rest": 1}, "states_at_the_fermi_level_per_eV_per_atom_of_its_element": {"Cu 3d": 0.31, "F 2p": 0.68}}, "ground_state": {"method": "r²SCAN", "program": "our DFT code", "energy_above_hull_meV_per_atom": 44, "magnetic_order": "ferrimagnetic"}, "notes_on_the_results": {"notes": ["Within 1.5 eV of the Fermi level the density of states, per eV and atom and averaged over about 0.1 eV, is highest (2.44) at −0.90 eV. It stays above half of that from −1.78 to −0.73 eV, which reaches beyond those 1.5 eV. Within 1.5 eV of the Fermi level it is lowest (0.000) at +1.10 eV.", "The remaining notes are on the crystal's structure and ground state.", "The crystal's relaxation began in space group P-3m1 with 15 atoms in the primitive cell, and didn't keep that symmetry.", "Against the structure on which the magnetic orders were first compared, the lowest one's relaxation strains the crystal by up to 1.3% and shifts atoms by up to 0.52 Å.", "The ground state's Fermi level lies about 0.1 eV below a gap of about 2.0 eV, with 4 holes between them for every 60 atoms."]}, "run_times": {"this_property": ["Our DFT code, r²SCAN single point with density of states (60 atoms, 90 k-points, 432-point k-mesh for the density of states, spin-polarised): 20 min on 16 vCPUs (Intel Xeon)."]}}